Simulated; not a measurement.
{"film": "amorphous In–Ga–Zn oxide (In:Ga:Zn = 10:1:1)", "defect": "an oxygen vacancy", "method": "Plane-wave PAW DFT in VASP 6.6.1, with the potentials In_d, Ga_d_GW, Zn, O and H, at 450 eV, in a periodic amorphous cell of about 72 metal atoms, made self-consistent at the one k-point (¼, ¼, ¼). Each run begins with a rough one in PBEsol, which in a charged cell gives a BRMIX warning, as it starts from neutral atoms. Every run is a single point at a structure that r²SCAN relaxed in our DFT code, in a cell that a learned potential had quenched. A defect's structure is a minimum from a search about one site. It needn't be the lowest there, nor its charge the stable one. The cell has one defect for about 100 O, and a uniform background cancels any charge. Its O are matched to the perfect film's by the least movement, which also names any vacant site, and a distance from the defect is from the nearest of that site and its H. r²SCAN and LAK are meta-GGAs, and HSE06 is a screened hybrid. A shift is a core electron's binding energy, as XPS sees it, less its element's mean in the perfect cell. An initial-state shift has no hole, and is that of the depth of r²SCAN's 1s level, for the metals too. A shift with the hole comes from the cost in total energy of taking an electron from one atom's O 1s, In 3d, Ga 2p or Zn 2p shell and out of the cell, while the valence electrons relax, without spin, and the atoms and the other core electrons are held. That cost less the 1s level's depth is set against its mean over eight O, or two atoms of that metal, drawn at random from the perfect cell, and the difference is added to the initial-state shift. A defect's cell is aligned with the perfect one on the levels of the half of the atoms that lie furthest from the defect. The atoms described are any hydroxyl's O, the nearest metal to any H on metal and, where electrons are trapped, the nearby metal or pair of metals whose spheres gain most s electrons in r²SCAN. Beside an H, those must also match the metals that hold the electrons in our DFT code. If that leaves no O or no metal, the most changed one is added, which is that within 4 Å whose 1s level the defect moves most, up or down. In, Ga and Zn count as bonded to O within 2.65, 2.35 and 2.5 Å, and to H within 2.45, 2.2 and 2.25, and H to O within 1.3.", "film's_making": "The film is modelled by 7 cubic, periodic and stoichiometric cells of 177 atoms, with no surface and no hydrogen of their own. A learned potential cooled each from a melt, at 30 K/ps from 1,900 to 700 K, at no pressure. Most compositions were cooled more slowly, but those like this one then tend to crystallise. 1 more of this film's cells was dropped for beginning to crystallise. r²SCAN relaxed the cells to zero pressure, though a cube keeps a shear stress of about 1 GPa, and aged them: it put a vacancy (neutral, and +2) or a proton at each O, or a hydride beside each metal atom, relaxed, undid that and relaxed again, and kept any form that was over 0.04 eV lower with no O–O or metal–metal bond. A wider search can still find lower ones. A sputtered or ALD film isn't made so, and its structure may differ.", "known_errors": "An initial-state shift can have the wrong sign beside a defect: in our first 450 or so defects, r²SCAN's hole added 0.4 to 1.0 eV at a hydroxyl, and took 0.3 to 1.0 eV from a metal with trapped electrons, 0.2 ± 0.1 from a hydride's metal and 0.1 ± 0.2 from an O beside a vacancy. Beside a charged defect that was alone, with no free carriers, the shifts would be roughly 0.2 eV higher for each positive charge and lower for each negative one, which can be 100% of them, and that isn't added. The few drawn atoms leave the zero of the shifts with a hole unsure by about 0.04 eV, or 8% of a shift of 0.5 eV. In five defects' cells, a cutoff of 600 eV or four k-points moved r²SCAN's shifts by at most 0.01 eV, or 2% of their mean size. Between gases, such shifts were within about 5% of those of PySCF with all electrons, though each metal had only two or three gases. No larger cell was tried, and no second code has repeated a film.", "lab_check": "Against hydroxyls' measured O 1s shifts in eight crystalline hydroxides and oxyhydroxides, r²SCAN's were 14% (0.16 eV) off on average, mostly too small, which passes our bar of 25%. LAK's and HSE06's were 12% off. In amorphous InGaZnO₄, ZnGa₂O₄ and ZnAl₂O₄, seven separations of O 1s from a metal's line, less the same in that metal's own oxide, were 92% (0.23 eV) off in r²SCAN, which misses that bar, though the sources themselves scatter by 0.1 to 0.3 eV. The shifts of metal–metal bonds in GaSe and InSe had the right sign and were 33% too small, but are too few for a test. No shift at a vacancy or a hydride was checked.", "series": "XPS shifts: oxygen vacancies in amorphous In–Ga–Zn oxide (In:Ga:Zn = 10:1:1)", "cell": {"name": "cell 5, site 167", "atoms_with_no_defect": "In60 Ga6 Zn6 O105", "side_Å": 13.35, "film's_density_g/cm³": 6.57}, "charge": "0", "metals_about_the_vacant_site_in_the_perfect_film": "In3Zn", "atoms_within_4_Å_of_the_defect_or_described_below,_by_their_numbers_in_this_cell,_xyz_in_Å": "the vacant site: 0.00 0.00 0.00; In 32: 0.29 -0.02 -2.03; In 6: -1.19 1.65 -0.27; Zn 69: 2.08 -0.22 1.56; O 172: -0.60 -2.55 0.07; O 121: -1.20 1.56 1.79; In 7: -1.38 -1.74 1.82; O 86: 2.52 -1.87 0.67; O 108: -2.93 0.80 -1.19; O 117: -3.02 -0.76 1.26; O 93: 0.61 3.25 -0.64; O 110: 1.90 -1.37 -2.43; O 106: 1.33 0.70 3.07; O 87: 3.13 1.18 0.83; O 145: 0.45 -2.09 2.73; Zn 70: 2.34 2.83 0.21; In 21: 1.09 -3.52 1.01; O 81: -1.06 -0.20 -3.70; In 11: 0.22 2.50 3.07", "about_this_form": ["In r²SCAN this form's highest filled level lies 0.3 to 0.7 eV under the conduction edge. "], "atoms": [{"line": "O 1s of atom 172", "is": "the most changed O within 4 Å", "neighbours_(and_how_many_O_each_metal_has)": "In at 2.07 Å (5 O), In at 2.08 Å (5 O), In at 2.17 Å (6 O)", "from_the_defect_Å": 2.62, "in_the_perfect_film": "In at 2.08 Å (5 O), In at 2.09 Å (5 O), In at 2.19 Å (5 O), In at 2.39 Å (6 O)", "moved_from_there_Å": 0.4, "initial-state_shift_in_r²SCAN_eV": -0.08, "of_which_the_change_from_the_perfect_film_eV": -0.72, "shift_with_the_hole_eV": {"r²SCAN": -0.12, "LAK": -0.11, "HSE06": -0.11}}, {"line": "In 3d of atom 32", "is": "a metal with a share of the trapped electrons", "neighbours": "O at 2.14, 2.15 and 2.26 Å; nearest metal In at 2.85 Å", "from_the_defect_Å": 2.05, "in_the_perfect_film": "O at 2.07, 2.08, 2.13, 2.19 and 2.56 Å; nearest metal In at 3.29 Å", "moved_from_there_Å": 1.16, "s_electrons_gained_in_r²SCAN": 0.18, "initial-state_shift_in_r²SCAN_eV": 0.6, "of_which_the_change_from_the_perfect_film_eV": -0.05, "shift_with_the_hole_eV": {"r²SCAN": -0.01, "LAK": -0.01, "HSE06": 0.0}}, {"line": "In 3d of atom 6", "is": "a metal with a share of the trapped electrons", "neighbours": "O at 2.06, 2.14, 2.15 and 2.45 Å; nearest metal In at 2.85 Å", "from_the_defect_Å": 2.05, "in_the_perfect_film": "O at 2.05, 2.13, 2.16, 2.19 and 2.28 Å; nearest metal In at 3.20 Å", "moved_from_there_Å": 0.24, "s_electrons_gained_in_r²SCAN": 0.07, "initial-state_shift_in_r²SCAN_eV": 0.23, "of_which_the_change_from_the_perfect_film_eV": 0.15, "shift_with_the_hole_eV": {"r²SCAN": -0.27, "LAK": -0.3, "HSE06": -0.29}}], "other_atoms_within_4_Å": {"columns": "the atom (and its neighbours), its distance from the defect in Å, its initial-state shift in r²SCAN, and the change in that from the perfect film, in eV", "rows": ["Zn 69 (3 O, was 4 O) 2.61 0.79 0.86", "O 121 (In3) 2.66 -0.06 0.21", "In 7 (5 O) 2.87 0.05 -0.12", "O 86 (In3Zn) 3.21 0.45 0.25", "O 108 (In2Zn) 3.26 -0.72 -0.23", "O 117 (In3) 3.36 -0.47 -0.01", "O 93 (In3Zn) 3.37 -0.05 -0.28", "O 110 (In4) 3.38 0.16 -0.10", "O 106 (In2Zn) 3.42 0.21 0.46", "O 87 (InZn3) 3.45 0.00 0.12", "O 145 (In3Zn) 3.47 0.47 -0.03", "Zn 70 (4 O) 3.68 0.23 -0.09", "In 21 (6 O) 3.82 -0.01 -0.20", "O 81 (In3Zn) 3.85 -0.18 -0.23", "In 11 (5 O) 3.96 0.11 0.13"]}, "initial-state_shifts_in_r²SCAN_of_the_cell's_104_O": {"mean_change_from_the_perfect_film_of_the_11_within_4_Å_eV": -0.05, "greatest_eV": {"here": 0.65, "at_the_same_sites_in_the_perfect_film": 0.67}, "number_over_+0.8_eV": {"here": 0, "at_the_same_sites_in_the_perfect_film": 0}}, "mean_seconds_for_one_hole_on_16_vCPUs,_with_the_last_two_starting_from_r²SCAN's_orbitals": {"the start in PBEsol": 322, "r²SCAN": 451, "LAK": 520, "HSE06": 3029}, "run_times": ["r²SCAN ground state, with core levels and field gradients, in VASP, 2 runs (176 to 177 atoms): 831 to 877 s each on 16 vCPUs (AMD EPYC).", "single points with a core hole in r²SCAN, then LAK, then HSE06, in VASP, 3 runs (176 atoms): 4,171 to 4,620 s each on 16 vCPUs (AMD EPYC).", "LAK ground state, with core levels and field gradients, in VASP (176 atoms): 601 s on 16 vCPUs (AMD EPYC).", "HSE06 ground state, with core levels and field gradients, in VASP (176 atoms): 2,762 s on 16 vCPUs (AMD EPYC)."]}